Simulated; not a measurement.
{"series": "Core levels after a step on hydroxylated hexagonal La₂O₃(0001), with 10.0 OH per nm²: MCl₄ binds at O–H and loses Cl as HCl", "what_changes": "the central atom M", "about": "These values are gathered from the members' own records, and the series may have further members that aren't given here. A pair of members is compared in the methods that have both. The methods disagree on it if two put it in opposite orders, each by more than any stated margin, and it's otherwise too close to tell if one is within that margin. Signs are counted likewise. A percentage is null where the mean size is within the margin. Agreement between methods doesn't show that they're right.", "quantities": [{"quantity": "Cl 2p3/2 binding energy from the clean face's vacuum level, in eV", "methods_and_checks": ["Plane-wave PAW DFT in VASP 6.6.1, as the difference of total energies with and without a core hole, corrected on a surface for the hole's periodic images. Each functional takes the same structure, which r²SCAN+rVV10 in our DFT code relaxed, mostly from a learned potential's proposal. Each element's binding energies are tied to one measured line, so the functionals' agreement on their size shows little, and it's their changes between members that test them. The runs have a frozen core, and on our test molecules r²SCAN's 2p shifts of Al, Si, P and S were on average 6 to 7% larger than all-electron PySCF's, by up to 0.6 eV, and some metals' were off by as large a share or more. A small shift whose initial- and final-state parts nearly cancel can be off by a larger one. A member with unlike atoms of an element gives the sort that its note names. Unless the quantity names an element, that atom can be of another element from one member to the next, as the one that binds comes first. Outside metals each face has its own zero, its vacuum level, so a change of binding energy between faces includes that of their potentials, and spectra wouldn't show it as it stands. Members can differ in their site and coverage, and their own records have the known errors."], "members": [{"member": "Hf", "note": "2p3/2 of Cl in Cl3Hf, bonded to Hf, and to La of the surface; its own record has a doubt; its sort is unchecked against measurements. Its energy was slow to settle, as La₂O₃'s is without a hole too.", "r²SCAN": 202.34, "HSE06": 202.35, "PBEsol": 202.33}, {"member": "Ti", "note": "2p3/2 of Cl in Cl3Ti, bonded to Ti, and to La of the surface; its own record has a doubt; its sort is unchecked against measurements. Its energy was slow to settle, as La₂O₃'s is without a hole too.", "r²SCAN": 202.03, "HSE06": 202.07, "PBEsol": 202.03}, {"member": "Zr", "note": "2p3/2 of Cl in Cl3Zr, bonded to Zr, and to La of the surface; its own record has a doubt; its sort is unchecked against measurements. Its energy was slow to settle, as La₂O₃'s is without a hole too.", "r²SCAN": 202.25, "HSE06": 202.27, "PBEsol": 202.25}], "agreement": {"margin": 0.1, "all methods": {"on_each_member's_sign": {"agree": 3, "disagree": 0}, "on_each_pair's_order": {"agree": 2, "disagree": 0, "too_close_to_tell": 1}}, "HSE06 against r²SCAN": {"on_each_member's_sign": {"agree": 3, "disagree": 0}, "on_each_pair's_order": {"agree": 2, "disagree": 0, "too_close_to_tell": 1}, "mean_difference": 0.0233, "mean_absolute_difference_as_percent_of_the_mean_size": 0.0, "mean_absolute_difference_in_changes_between_members_as_percent_of_their_mean_size": 9.7}, "PBEsol against r²SCAN": {"on_each_member's_sign": {"agree": 3, "disagree": 0}, "on_each_pair's_order": {"agree": 2, "disagree": 0, "too_close_to_tell": 1}, "mean_difference": -0.00333, "mean_absolute_difference_as_percent_of_the_mean_size": 0.0, "mean_absolute_difference_in_changes_between_members_as_percent_of_their_mean_size": 3.2}}}, {"quantity": "shift from the substrate's own line, of a surface atom that the species has changed, in eV", "methods_and_checks": ["Plane-wave PAW DFT in VASP 6.6.1, as the difference of total energies with and without a core hole, corrected on a surface for the hole's periodic images. Each functional takes the same structure, which r²SCAN+rVV10 in our DFT code relaxed, mostly from a learned potential's proposal. Each element's binding energies are tied to one measured line, so the functionals' agreement on their size shows little, and it's their changes between members that test them. The runs have a frozen core, and on our test molecules r²SCAN's 2p shifts of Al, Si, P and S were on average 6 to 7% larger than all-electron PySCF's, by up to 0.6 eV, and some metals' were off by as large a share or more. A small shift whose initial- and final-state parts nearly cancel can be off by a larger one. A member with unlike atoms of an element gives the sort that its note names. Unless the quantity names an element, that atom can be of another element from one member to the next, as the one that binds comes first. Outside metals each face has its own zero, its vacuum level, so a change of binding energy between faces includes that of their potentials, and spectra wouldn't show it as it stands. Members can differ in their site and coverage, and their own records have the known errors."], "members": [{"member": "Hf", "note": "1s of surface O bonded to 3 La, and to Hf of the species; its own record has a doubt; its sort is unchecked against measurements. Its energy was slow to settle, as La₂O₃'s is without a hole too.", "r²SCAN": 1.02, "HSE06": 1.07, "PBEsol": 0.92}, {"member": "Ti", "note": "1s of surface O bonded to 3 La, and to Ti of the species; its own record has a doubt; its sort is unchecked against measurements. Its energy was slow to settle, as La₂O₃'s is without a hole too.", "r²SCAN": 1.44, "HSE06": 1.53, "PBEsol": 1.32}, {"member": "Zr", "note": "1s of surface O bonded to 3 La, and to Zr of the species; its own record has a doubt; its sort is unchecked against measurements. Its energy was slow to settle, as La₂O₃'s is without a hole too.", "r²SCAN": 1.08, "HSE06": 1.13, "PBEsol": 0.99}], "agreement": {"margin": 0.1, "all methods": {"on_each_member's_sign": {"agree": 3, "disagree": 0}, "on_each_pair's_order": {"agree": 2, "disagree": 0, "too_close_to_tell": 1}}, "HSE06 against r²SCAN": {"on_each_member's_sign": {"agree": 3, "disagree": 0}, "on_each_pair's_order": {"agree": 2, "disagree": 0, "too_close_to_tell": 1}, "mean_difference": 0.0633, "mean_absolute_difference_as_percent_of_the_mean_size": 5.4, "mean_absolute_difference_in_changes_between_members_as_percent_of_their_mean_size": 9.5}, "PBEsol against r²SCAN": {"on_each_member's_sign": {"agree": 3, "disagree": 0}, "on_each_pair's_order": {"agree": 2, "disagree": 0, "too_close_to_tell": 1}, "mean_difference": -0.103, "mean_absolute_difference_as_percent_of_the_mean_size": 8.8, "mean_absolute_difference_in_changes_between_members_as_percent_of_their_mean_size": 7.1}}}]}